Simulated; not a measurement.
{"film": "Cu", "face": "Cu(111)", "precursor": "[Cu(iPr-amd)]2", "co_reactants": ["B2H6"], "abbreviations": {"HiPr-amd": "N,N'-diisopropylacetamidine, C8H18N2", "iPr-amd": "N,N'-diisopropylacetamidinate, C8H17N2"}, "about": "A calculated cycle of thermal atomic layer deposition (ALD), in growth on one face of the film itself, so it says nothing of nucleation on another material. Its values are calculated, and use a measurement only where they say so. The precursor and the process may never have been tried, and volatility wasn't calculated. * marks an adsorbed species, (g) a gas and (s) a solid. Formulas show which atoms are joined, and no multiple bonds.", "caveat": "In rev-vdW-DF2's tests of this slab with Cl, CO and an adatom, a finer k-mesh than the energies' moved an energy of adsorption by up to 0.02 eV (1.4%), a wider cell (where the site was the same) by 0.03 eV (2.2%), and more held layers by 0.04 eV (3.0%), where the percentages are of those energies' mean size.", "series": ["Thermal ALD on Cu(111) with B2H6, in which the metal's precursor changes", "Thermal ALD on Cu(111) from [Cu(iPr-amd)]2, in which the co-reactant changes", "Thermal ALD from [Cu(iPr-amd)]2 and B2H6, in which the film or its face changes"], "conditions": "[Cu(iPr-amd)]2 at 10 Pa for 2 s, then B2H6 at 100 Pa for 10 s, each followed by 5 s in vacuum. Single Cu(iPr-amd) units are in equilibrium with larger molecules, which are taken to land as such units with no barrier. Single BH3 units are in equilibrium with larger molecules, which are taken to land as such units with no barrier.", "method": {"slab": "The slab was cut from the crystal at rev-vdW-DF2's lattice (a = 3.608 Å), and is 6.2 Å thick, with its lowest 50% of atoms held.", "dft": "Plane-wave PAW DFT in our DFT code. Each adsorbed fragment and each step was calculated alone on a slab about 11 to 14 Å wide. Learned potentials proposed poses and paths, and rev-vdW-DF2 gave the structures and the adsorbates' harmonic vibrations. r²SCAN+rVV10, optB88-vdW and RPBE are single points on those. optB88-vdW is close kin to rev-vdW-DF2, so their agreement shows little. RPBE has no dispersion, and can leave a molecule unbound on those structures, which acts as a false barrier to its landing, so its kinetics means little for bulky precursors.", "network": "The steps were listed by rule: the loss of each ligand, the scissions of small fragments, chosen transfers of H and of ligands, and the ways to volatile products. A step outside that list may be faster. A metal complex or silane that any of our cycles doses is taken only in the pose in which it lands, even where a step makes it on the face. Some have a form that is lower by 0.2 to about 2 eV, so such a step can be far too slow. A larger ligand breaks down only by the one or two routes that a rough search with the learned potential PET-MAD found easiest, and takes H in one order. That choice matters: for one Ru precursor, adding other cycles' carbon fragments cut the growth 7 to 600 times, and the precursor's own deposition thousands of times.", "rates": "Harmonic transition-state theory, on the adsorbates' own modes less a saddle's lowest, with those under 50 cm⁻¹ raised to that, and ideal gases with their full entropy. There's no tunnelling, and equivalent paths count once. Diffusion and a molecule's landing in its adsorbed state are assumed to have no barrier. An atom joins or leaves a solid, with no barrier, as a bare adatom. On a flat face a lone one usually lies well above the solid, so the last ligand may leave more easily at a real step or island. A metal atom can also do so with one of the face's O, as at a kink, and in a further run with one halogen. Either can give etching, which may or may not be real. Where DFT's layers of a compound film's own elements, or of Al or Zn, gather into islands, atoms also pass straight between those and the solids, which can speed etching as well as growth, though a step's values are a lone adatom's. Other atoms first have to leave theirs.", "simulation": "Our own mean-field rate equations, with 15 sites a nm² and nothing fitted to measurements, ran from the clean face for up to 100 cycles. Residues can go on building up for thousands, so even a growth that isn't marked as still changing may later fall, or stop. By-products never return, one with a metal, Si or B but no C or H leaves no faster than its vapour pressure in that functional allows (where it isn't also a reactant, and the calculated solids and 100 Pa of O2 can make it up; RPBE's is often many powers of ten above the others', and can give false etching), and the face keeps its structure. In a cycle, residues stay on top and block the face, and a solid that their chemical potentials favour is only noted. The precursor was also run by itself, on the steps that all its cycles on this face share, and once more with its metal's carbides, nitrides, oxides and phosphides free to grow and one atomic layer of the film within reach. Any carbon of its own can also become graphite, with no barrier, in a third such run, and in no other. In those three its own O, and its N except on a nitride, are crowded as its other fragments are. No other solid has a surface of its own, so the model can miss the growth of an oxide that ends a real window. The cycles ended sooner only where they repeated exactly, or were very slow to integrate. Any others are marked as still changing if their deposit varied by over 5% plus 0.005 atoms a nm² in the last 30, unless they swing. A swing's mean can depend on the time steps. Si or B that nothing takes up stays adsorbed, so its dose limits itself by assumption. Bare foreign adatoms that are under 1e-20 a site name no solid, unless the face also holds islands of them, or bare carbon chains.", "crowding": "A fragment's binding weakens as in DFT's layers of it, or of one with the same two or more atoms other than H, and steeply beyond the densest, which a small cell can make too sharp for a large ligand. Any other, and NH3, is raised by the layer's spreading pressure times its van der Waals footprint, and if it's volatile by at most its binding. Any attraction in DFT's layers is left out, unless single atoms gather into islands. A gas with a calculated vapour pressure counts as volatile above 1e-4 Pa, a sharp switch that can itself start or stop the growth. Only this cycle's own layers lend their curves, so another cycle on this face may crowd the same fragment differently. A molecule that may lie on top of the layer takes almost no room, so one that evaporates slowly can pile up past a layer. A metal complex's saddle is raised as its reactants are, and any other by the mean of its two sides. There are no hydrogen bonds between unlike species, so NH3 and H2O are hindered too much. In 5678 of our rev-vdW-DF2 calculations of a fragment or a saddle in a layer of another, made after this rule was chosen, the mean rise was 0.52 eV, and 0.80 eV by this rule, whose mean error was 0.50 eV (77% of the rises' mean size). 40% of those layers were of O, CO, Cl or F, and 75% on pure metals. A full layer can jam, since a step's products need their whole size in it, which can give a false lack of growth. Growth can be very sensitive to those sizes: making one residue 7% smaller cut one cycle's a hundredfold, and giving fragments that differ only in H their own sizes, in place of one, moved some onsets by over 200 K, in several functionals alike. The model also assumes that H crowds only H, that bare metal atoms crowd only each other, that a co-reactant's own O, N, halogen, Si, B, Al or Zn species crowd only each other (but for O beside a halide or oxide precursor), and that all the rest crowd each other. In DFT's layers those groups do crowd each other. The assumption stands in for a real layer's defects and for reactions on top of it, so the groups' amounts can add up to more than a real face holds. One further run has a single group. Where a layer was calculated in two cells, and its lone fragment binds more strongly in the wider one than in the narrower, that gain is left out, as is any smaller repulsion. B with one or two H or halogens and no layer of its own is assumed to be crowded as B is, since by its footprint a full layer of B could never leave."}, "checks_against_measurements": ["This model missed our pass mark against published processes (70% of each outcome right, and temperatures within 50 K, better than guessing their median and 75% in order). So did an earlier version, whose cases guided its changes. It ran at its own doses, on flat faces, and is fitted to no case, but wasn't built blind to any. Growth counted, self-limited or not, at any temperature that the paper tried, unless one foreign solid stayed favoured. The figures are rev-vdW-DF2's. Its new cases are too few for a pass. Of 6 processes that grew the metal, it grew it in 3, but all of those are just old cases with one more dose. In 6 that grew an oxide or a nitride, it grew no metal, but nothing else either. For 7 precursors, its temperatures of decomposition were a mean 219 K from the published ones (42% of the absolute temperature; +162 K with its sign), or 120 K (23%; +40 K) if their carbon can become graphite, against 85 K for guessing their median. Many of the published ones are only upper bounds, and one is disputed. On the old cases, which are no test of the changes, it grew the metal in 19 of the 24 that did (RPBE in 4, and rev-vdW-DF2 in 2 if every adsorbate crowds every other), and wrongly in 3 of the 11 that didn't. It was off by 78 K (16%; +58 K) in 18 lowest reported temperatures of growth, against 47 K for guessing, and by 267 K (50%; +255 K) in 8 of decomposition, or 126 K (24%; +37 K) with graphite, against 86 K. Temperatures outside 50 to 650 °C count as those ends, and without graphite 9 of the 15 precursors didn't decompose below 650 °C. Most of the processes that grew the metal burn the ligands of Ru, Rh or Ir, and none confirms the model's growth from a chloride, or of a silicide or an aluminide.", "The model also missed our pass mark on published processes for Co, Cu, Ni, Pt, W and four nitrides, with no silicide or aluminide among them. They were listed beforehand, but the model was then changed after runs on closely related cycles, and a few weren't calculated. In rev-vdW-DF2 it grew the metal in 13 of 15 that did (7 if every adsorbate crowds every other, and 4 in RPBE), though two of those were only a Cu precursor's own decomposition. The count stayed at 13 until more of nitrogen's steps were added, which made it 14, but that came after these results had been seen, so the gain is no test. It grew the metal in just 2 of 12 more that had been set aside as poorer tests. It grew a conducting nitride in 2 of 10 that did, and only from 450 °C. Of 28 that gave an oxide, another nitride or nothing, it wrongly grew the conductor in 11 (4 with that crowding), and nothing in 14. With O₂ or O₃ as the only co-reactant, all 12 processes of Co, Cu, Ni and W really gave oxides, but it gave the metal in 7. It was off by a mean 122 K (23% of the absolute temperature; +89 K with its sign) in 11 lowest reported temperatures of growth, most of all on the nitrides, against 79 K for guessing their median. In 11 temperatures of decomposition, many only bounds and none on Cu or Ni, it was off by 264 K (51%; +264 K), or 135 K (26%; +84 K) with graphite, against 66 K. Those figures count as 650 °C the 2 that didn't grow below that, and the 7 that didn't decompose (1 with graphite).", "Against the tabulated enthalpies of 26 whole reactions of 12 precursors (halides, carbonyls and RuO₄), for each molecule of precursor, the mean absolute error was 1.57 eV (47% of the mean size) in rev-vdW-DF2, 1.59 (47%) in r²SCAN+rVV10, 1.94 (57%) in optB88-vdW and 1.76 (52%) in RPBE. Every one was too far uphill in every method, so the methods' spread doesn't show this error. VASP repeated three of them in all but RPBE, and was a further 0.05 to 0.36 eV uphill (2% to 13% of the error). In rev-vdW-DF2, 93 differences between them of over 0.3 eV (5.1 on average) were 15% off, and 95% had the right sign. So rev-vdW-DF2 missed our pass mark (0.5 eV and 15%). For 3 that burn two precursors' ligands, the mean absolute error was 5.53 eV (8.9% of the mean size) in rev-vdW-DF2, 4.46 (7.1%) in r²SCAN+rVV10, 5.67 (9.1%) in optB88-vdW and 4.88 (7.8%) in RPBE. So rev-vdW-DF2 missed our pass mark (the same).", "Against 15 barriers of small molecules on Ru, Rh, Ir and NiAl, derived from measurements (three are those of functionals that match molecular beams, one of them RPBE), the mean absolute error was 0.41 eV (46% of the mean size) in rev-vdW-DF2, 0.50 (55%) in r²SCAN+rVV10, 0.35 (39%) in optB88-vdW and 0.16 (18%) in RPBE. On average rev-vdW-DF2 put the 7 from the gas 0.56 eV (77%) too low, the 5 splittings on the surface 0.29 eV (31%) too low and the 3 recombinations 0.28 eV (22%) too high. In rev-vdW-DF2, 29 differences between them of over 0.2 eV (0.87 on average) were 58% off, and 86% had the right sign. So rev-vdW-DF2 missed our pass mark (0.2 eV and 25%, with differences under 50% off and 85% right in sign). RPBE met it. Trends between faces are barely tested. No measured case had a halogen, a precursor or a large ligand, or was on Mo or a silicide.", "Against 9 binding energies of H, O and small molecules on Ru, Rh and Ir, derived from measurements, the mean absolute error was 0.33 eV (29% of the mean size) in rev-vdW-DF2, 0.49 (43%) in r²SCAN+rVV10, 0.33 (29%) in optB88-vdW and 0.29 (25%) in RPBE. In rev-vdW-DF2, all of them were too strong. RPBE's error is mostly that of NH₃ and two alkanes, which it binds too weakly or not at all. In rev-vdW-DF2, 7 differences between them of over 0.2 eV (0.61 on average) were 25% off, and 100% had the right sign. So rev-vdW-DF2 missed our pass mark (0.2 eV and 25%, with differences under 50% off and 85% right in sign). Trends between faces are barely tested. No measured case had a halogen, a precursor or a large ligand, or was on Mo or a compound."], "this_network": {"fragments": 76, "steps": {"with a saddle": 107, "with an estimated top": 1}, "layers": 14}, "how_steps_are_given": "Each functional's list is the reaction energy and the barrier (electronic, in eV), and log10 of the rate constant per second at 200, 300 and 400 °C. All are for the bare face, and count from reactants that lie apart, so crowding changes them. A rate is the constant times each reactant's coverage, and a landing's is for one site at its dose's pressure. The bonds and the prefactor are rev-vdW-DF2's, and the prefactor goes with the electronic barrier at 300 °C. The lists of fastest steps rank only scissions, chosen transfers and desorption, and not additions or most other reverse steps, which may be faster.", "cycle": {"simulation": "rev-vdW-DF2's at 100 °C", "outcome": "self-limited growth", "its last cycle's balance for each Cu atom, to two figures, without traces but with side reactions, which an endless supply of gas can make huge": "0.5 [Cu(iPr-amd)]2(g) → Cu(s) + 0.5 HiPr-amd(g) + 0.49 CH3CH(CH3)NC(CH3)NC(CH3)CH3(g)", "route": "One closed route along that cycle's net flows, for one unit of Cu. Others run beside it, so its net reaction needn't be the balance. On balance this route takes up no B2H6.", "net": {"reaction": "1/2 [Cu(iPr-amd)]2(g) → Cu(s) + 1/2 HiPr-amd(g) + 1/2 CH3CH(CH3)NC(CH3)NC(CH3)CH3(g)", "electronic energy, and free energy at 200, 300 and 400 °C with each gas at 1 bar, in eV": {"rev-vdW-DF2": [-0.09, -0.66, -0.77, -0.88], "r²SCAN+rVV10": [-0.15, -0.72, -0.83, -0.95], "optB88-vdW": [-0.02, -0.59, -0.7, -0.81], "RPBE": [-0.32, -0.89, -1.0, -1.11]}, "agreement": "The functionals agree on the sign at 300 °C, where they differ by up to 0.30 eV, or 36% of its mean size.", "by_other_methods": {"about": "Enthalpy at 298 K, partly from measurement. The gases and the solid's free atoms are in each method, in Gaussians, with rev-vdW-DF2's vibrations. The atoms condense by their elements' measured enthalpies of sublimation (CRC Handbook, 2000), and a compound forms from its elements in rev-vdW-DF2. It has no spin–orbit coupling, whose lowering of a heavy atom would put deposition further downhill. No rate or simulation uses it. Against the tabulated enthalpies of 12 reductions of gaseous halides and oxides by H₂, the mean absolute error was 0.46 eV (20% of the mean size) in ωB97M-V, 0.55 (23%) in ωB97M(2) and 0.35 (15%) in CCSD(T). So ωB97M-V missed our pass mark (0.5 eV and 15%). On the 26 reactions by which the slabs' methods were checked, the mean absolute error was 0.72 eV (21% of the mean size) in ωB97M-V, 0.85 (25%) in ωB97M(2) and 0.32 (9.4%) in CCSD(T). On the 3 that burn ligands, the mean absolute error was 1.68 eV (2.7% of the mean size) in ωB97M-V, 1.68 (2.7%) in ωB97M(2) and 0.32 (2.1%) in CCSD(T) (on the 1 that gave a value). No scored case had Rh or Ir.", "enthalpy_at_25_°C_eV": {"ωB97M-V": -0.06, "ωB97M(2)": 0.32}}}, "doses": [{"dose": "[Cu(iPr-amd)]2", "sum": "1/2 [Cu(iPr-amd)]2(g) → Cu(s) + 1/2 HiPr-amd(g) + 1/2 CH3CH(CH3)NC(CH3)NC(CH3)CH3(g)", "steps": [{"step": "[Cu(iPr-amd)]2(g) → 2 Cu(iPr-amd)*", "times": "1/2", "rev-vdW-DF2": [-1.48, 0.0, 3.6, 3.6, 3.5], "r²SCAN+rVV10": [-2.2, 0.0, 3.6, 3.6, 3.5], "optB88-vdW": [-1.76, 0.0, 3.6, 3.6, 3.5], "RPBE": [1.19, 1.19, -14.8, -12.5, -10.8]}, {"step": "Cu(iPr-amd)* → Cu* + iPr-amd*", "rev-vdW-DF2": [0.18, 0.39, 8.2, 8.9, 9.4], "r²SCAN+rVV10": [0.2, 0.37, 8.4, 9.0, 9.5], "optB88-vdW": [0.2, 0.4, 8.0, 8.8, 9.3], "RPBE": [0.36, 0.73, 4.5, 5.8, 6.8], "bonds_at_the_saddle": "Cu–N 3.59 Å", "log10_prefactor": 12.3}, {"step": "iPr-amd* → CH3CH(CH3)NC(CH3)NC(CH3)CH3* + H*", "times": "1/2", "rev-vdW-DF2": [0.65, 1.07, 3.3, 5.0, 6.3], "r²SCAN+rVV10": [0.49, 1.08, 3.2, 5.0, 6.2], "optB88-vdW": [0.74, 1.12, 2.8, 4.6, 5.9], "RPBE": [0.98, 1.2, 2.0, 3.9, 5.3], "bonds_at_the_saddle": "C–H 1.86 Å", "log10_prefactor": 14.5}, {"step": "iPr-amd* + H* → HiPr-amd*", "times": "1/2", "rev-vdW-DF2": [-0.19, 0.75, 5.6, 7.0, 8.0], "r²SCAN+rVV10": [0.04, 0.89, 4.2, 5.8, 7.0], "optB88-vdW": [-0.23, 0.8, 5.2, 6.6, 7.7], "RPBE": [-0.55, 0.78, 5.4, 6.8, 7.8], "bonds_at_the_saddle": "N–H 1.54 Å", "log10_prefactor": 13.6}, {"step": "HiPr-amd* → HiPr-amd(g)", "times": "1/2", "rev-vdW-DF2": [1.07, 1.07, 7.7, 9.5, 10.8], "r²SCAN+rVV10": [1.36, 1.36, 4.6, 6.9, 8.6], "optB88-vdW": [1.24, 1.24, 5.8, 8.0, 9.5], "RPBE": [-0.47, 0.0, 13.0, 13.1, 13.1], "log10_prefactor": 18.9}, {"step": "CH3CH(CH3)NC(CH3)NC(CH3)CH3* → CH3CH(CH3)NC(CH3)NC(CH3)CH3(g)", "times": "1/2", "rev-vdW-DF2": [1.03, 1.03, 9.4, 11.2, 12.4], "r²SCAN+rVV10": [1.54, 1.54, 3.9, 6.7, 8.6], "optB88-vdW": [1.11, 1.11, 8.5, 10.5, 11.8], "RPBE": [-1.11, 0.0, 13.0, 13.1, 13.1], "log10_prefactor": 20.2}, {"step": "Cu* → Cu(s)", "reaction_energy_eV": {"rev-vdW-DF2": -0.81, "r²SCAN+rVV10": -0.97, "optB88-vdW": -0.76, "RPBE": -0.7}}]}]}, "competing_reactions": {"fastest_steps_of_each_reactant_and_ligand": {"Cu(iPr-amd)*": [{"step": "Cu(iPr-amd)* → Cu* + iPr-amd*", "values": "as above"}, {"step": "Cu(iPr-amd)* → Cu(CH3CH(CH3)NC(CH3)NC(CH3)CH3)* + H*", "rev-vdW-DF2": [-0.06, 0.79, 6.9, 8.1, 8.9], "r²SCAN+rVV10": [-0.04, 0.82, 6.5, 7.8, 8.6], "optB88-vdW": [-0.01, 0.83, 6.4, 7.6, 8.5], "RPBE": [-0.53, 0.73, 7.5, 8.6, 9.3], "bonds_at_the_saddle": "C–H 1.62 Å", "log10_prefactor": 15.0}, {"step": "Cu(iPr-amd)* + H* → Cu* + HiPr-amd*", "note": "Its top is the highest of several saddles.", "rev-vdW-DF2": [-0.01, 0.77, 5.3, 6.7, 7.6], "r²SCAN+rVV10": [0.24, 0.88, 4.1, 5.6, 6.8], "optB88-vdW": [-0.03, 0.81, 4.8, 6.3, 7.3], "RPBE": [-0.19, 0.99, 2.9, 4.7, 6.0], "bonds_at_the_saddle": "Cu–N 1.99 Å, N–H 1.62 Å", "log10_prefactor": 13.4}, {"step": "Cu(iPr-amd)* → Cu(iPr-amd)(g)", "rev-vdW-DF2": [2.94, 2.94, -11.4, -6.1, -2.4], "r²SCAN+rVV10": [3.56, 3.56, -18.1, -11.6, -7.1], "optB88-vdW": [3.12, 3.12, -13.3, -7.7, -3.8], "RPBE": [1.17, 1.17, 7.4, 9.4, 10.8], "log10_prefactor": 19.7}], "BH3*": [{"step": "BH3* → BH2* + H*", "rev-vdW-DF2": [0.46, 0.64, 7.1, 8.2, 9.0], "r²SCAN+rVV10": [0.44, 0.66, 6.9, 8.0, 8.8], "optB88-vdW": [0.48, 0.67, 6.9, 8.0, 8.8], "RPBE": [0.41, 0.6, 7.6, 8.6, 9.3], "bonds_at_the_saddle": "B–H 2.00 Å", "log10_prefactor": 13.9}, {"step": "BH3* → BH3(g)", "rev-vdW-DF2": [1.43, 1.43, 1.4, 4.0, 5.8], "r²SCAN+rVV10": [1.79, 1.79, -2.4, 0.8, 3.1], "optB88-vdW": [1.28, 1.28, 3.0, 5.2, 6.8], "RPBE": [0.85, 0.85, 7.5, 9.0, 10.1], "log10_prefactor": 16.5}], "iPr-amd*": [{"step": "iPr-amd* → CH3CH(CH3)NC(CH3)NC(CH3)CH3* + H*", "values": "as above"}]}, "the_precursor_alone": {"about": "One dose and purge of the precursor on the clean face at 400 °C, in rev-vdW-DF2's simulation.", "gases_given_off_less_taken_up_per_nm2": {"CH3CH(CH3)NC(CH3)NC(CH3)CH3(g)": 18000, "[Cu(iPr-amd)]2(g)": -10000, "H2(g)": 7600, "HiPr-amd(g)": 2800, "CH3CN(g)": 0.072, "CH3CCH(g)": 0.026, "CH4(g)": 0.018}, "left_on_each_nm2": {}, "one_of_its_routes": "[Cu(iPr-amd)]2(g) → 2 Cu(s) + 2 CH3CH(CH3)NC(CH3)NC(CH3)CH3(g) + H2(g)", "steps": [{"step": "[Cu(iPr-amd)]2(g) → 2 Cu(iPr-amd)*", "values": "as above"}, {"step": "Cu(iPr-amd)* → Cu* + iPr-amd*", "times": "2", "values": "as above"}, {"step": "iPr-amd* → CH3CH(CH3)NC(CH3)NC(CH3)CH3* + H*", "times": "2", "values": "as above"}, {"step": "CH3CH(CH3)NC(CH3)NC(CH3)CH3* → CH3CH(CH3)NC(CH3)NC(CH3)CH3(g)", "times": "2", "values": "as above"}, {"step": "2 H* → H2*", "rev-vdW-DF2": [0.37, 0.91, 4.5, 6.2, 7.4], "r²SCAN+rVV10": [0.67, 1.01, 3.6, 5.4, 6.7], "optB88-vdW": [0.27, 0.94, 4.3, 6.0, 7.2], "RPBE": [0.19, 0.94, 4.3, 6.0, 7.2], "bonds_at_the_saddle": "H–H 1.00 Å", "log10_prefactor": 14.2}, {"step": "H2* → H2(g)", "rev-vdW-DF2": [0.04, 0.04, 11.2, 11.1, 11.0], "r²SCAN+rVV10": [0.05, 0.05, 11.1, 11.1, 11.0], "optB88-vdW": [0.05, 0.05, 11.1, 11.0, 11.0], "RPBE": [-0.02, 0.0, 11.9, 11.6, 11.5], "log10_prefactor": 11.4}, {"step": "Cu* → Cu(s)", "times": "2", "values": "as above"}]}, "by_thermodynamics": {"about": "Each reactant's most favourable overall reaction by itself or with the film, whatever its rate, among the calculated solids and this network's gases, by rev-vdW-DF2's free energy at 300 °C.", "[Cu(iPr-amd)]2": {"reaction": "[Cu(iPr-amd)]2(g) → 2 Cu(s) + 15/2 C(s) + 2 N2(g) + 17/2 CH4(g)", "electronic energy, and free energy at 200, 300 and 400 °C with each gas at 1 bar, in eV": {"rev-vdW-DF2": [-4.0, -11.11, -12.42, -13.7], "r²SCAN+rVV10": [-4.18, -11.29, -12.59, -13.87], "optB88-vdW": [-4.13, -11.24, -12.54, -13.82], "RPBE": [-5.37, -12.48, -13.78, -15.06]}, "agreement": "The functionals agree on the sign at 300 °C, where they differ by up to 1.36 eV, or 11% of its mean size."}, "B2H6": {"reaction": "B2H6(g) → 2 B(s) + 3 H2(g)", "electronic energy, and free energy at 200, 300 and 400 °C with each gas at 1 bar, in eV": {"rev-vdW-DF2": [-0.13, -1.41, -1.61, -1.82], "r²SCAN+rVV10": [0.07, -1.22, -1.42, -1.63], "optB88-vdW": [0.03, -1.26, -1.46, -1.67], "RPBE": [0.27, -1.01, -1.21, -1.42]}, "agreement": "The functionals agree on the sign at 300 °C, where they differ by up to 0.40 eV, or 28% of its mean size."}}, "decomposition_in_the_gas": {"method": "Single points in Gaussian bases in our DFT code, on PBE0-D3(BJ) structures, for the single steps that a search with the learned potential OrbMol-v2 found likeliest. Saddles have transition-state theory's rates, and bonds that break without one a ceiling, from rejoining at every collision. The rates are for 10 Pa of the vapour in 100 Pa of N2, and are forward ones alone, so less is lost where the products rejoin. Surfaces, chains and routes of several steps aren't counted, and can be far faster. Against 5 measured rates of silanes' and aluminium alkyls' eliminations at high pressure, the rates were off by a mean factor of 18.1 in ωB97M-V, 19.8 in PBE0-D3(BJ) and 86.0 in r²SCAN-D4. As free-energy barriers, in ωB97M-V, 8 differences between them of over 0.2 eV (0.68 on average) were 29% off, and 100% had the right sign. So ωB97M-V missed our pass mark (tenfold, with differences under 50% off and 85% right in sign). No transition metal's rate was checked, nor the slowing at low pressure. These rates aren't in the simulation.", "[Cu(iPr-amd)]2": {"fastest_at_400_°C": "Cu(iPr-amd) → CuH + CH3CH(CH3)NC(CH3)NC(CH3)CH3", "doubts": ["These are the rates of the route through single Cu(iPr-amd) alone, and neither the vapour's rate nor a ceiling on it: at 300 °C it's mostly oligomers, which may decompose far faster by themselves."], "log10 of the calculated channels' forward rate per second at 200, 300 and 400 °C": {"ωB97M-V": [-9.6, -4.2, -0.9], "PBE0-D3(BJ)": [-11.1, -5.0, -1.5], "r²SCAN-D4": [-12.3, -6.6, -3.1], "ωB97M(2)": [-13.4, -6.9, -2.8]}, "notes_on_the_results": {"doubts": ["The splitting of Cu2(iPr-amd)2 isn't counted as decomposition. In ωB97M-V, under 0.1% of the formula units in 10 Pa are single Cu(iPr-amd) at 100 °C, and under 0.1% at 400 °C. The total lacks their reactions with each other, and the oligomers' own channels."]}}, "B2H6": {"fastest_at_400_°C": "BH3 → BH + H2", "doubts": ["These are the rates of the route through single BH3 alone, and neither the vapour's rate nor a ceiling on it: at 300 °C it's mostly oligomers, which may decompose far faster by themselves.", "The splitting of B2H6 isn't counted as decomposition. In ωB97M-V, under 0.1% of the formula units in 10 Pa are single BH3 at 100 °C, and 12.3% at 400 °C. The total lacks their reactions with each other, and the oligomers' own channels."], "log10 of the calculated channels' forward rate per second at 200, 300 and 400 °C": {"ωB97M-V": [-31.9, -23.5, -17.6], "PBE0-D3(BJ)": [-34.6, -25.7, -19.4], "r²SCAN-D4": [-33.9, -25.1, -19.0], "ωB97M(2)": [-32.9, -24.3, -18.2], "CCSD(T)": [-30.6, -22.4, -16.6]}}}}, "simulated_growth": {"about": "Simulated every 25 °C. Growth is the metal's atoms a nm² in the last cycle, and counts from 0.15. It's unlimited, as in chemical vapour deposition, if it's over 30 or if a dose of the precursor by itself still deposits over a quarter as much after 200 to 1,900 s of it, on the shared steps, which lack any traps or routes that this cycle's add. That deposit may then still be changing, by tenfold or more. What one reactant deposits otherwise is named at about that share, and etching is a net loss of the metal. Such rates assume an endless supply of gas. Self-limited growth needn't be saturated, since the cycle may clear the residues that stop a reactant by itself. A window is where growth is self-limited, the metal's share of the deposit is within 9 at.% of the film's, the precursor doesn't go on depositing with its residues, and no foreign solid is named. One is named only if it's favoured at the end of every dose (in unlimited growth, of the precursor's), among the elements and the incomplete set of compounds, nearly all binary, that were calculated. The face also has to hold over one atom a nm² of each of its foreign elements, even if only in whole ligands, so a solid may be favoured within a window too. Of several, the one that gains most for each of its atoms is named, though another may be more stable. Wherever growth passed those tests as self-limited, up to five cycles were also run with the precursor's dose 100 times as long, and likewise with that of any co-reactant with Al or Zn. The precursor's part of a deposit is its metal, and that co-reactant's is all the rest. Unless that part was then under 4.5 atoms a nm², or under 7.5 times the usual growth, whole runs followed with the dose 10 and 100 times as long, and one that swings gives its mean. A rise from one length to the next is steep if each usual dose's length adds over 0.15 atoms a nm², and over a quarter of the usual growth. Growth doesn't count as self-limited where that part passes 45 atoms a nm² (80 for the precursor on a metal, with a co-reactant of Si or B, or with one of Al or Zn where the precursor alone deposits under 0.15) with or after a steep rise, even if it then levels off. Where the hundredfold dose gave under 45, but over 13.5 and over 22.5 times the usual growth, a dose 1,000 times as long was run too, which counts only if its own rise is steep. All those runs start from the clean face, which a longer dose can poison sooner, so a rise can be missed. The amounts are given up to 400 °C, and not for the further runs. All four functionals put every checked deposition from a halide, a carbonyl or RuO4 too far uphill, by about half of its enthalpy's mean size, so a lack of growth, or etching, may be false even where they agree.", "doubt": "As the precursor lands, a ligand already lets go of much of its hold on the metal, so its binding includes that, and its first barriers aren't those of the whole molecule. Whether a search finds such a form is partly chance, and can make similar precursors' binding differ by over 2 eV. The precursor's carbon has no sink in the model's main runs, so any that stays shuts the face, and limits the growth by assumption. A lack of deposition by the precursor alone, or a window's upper end, is therefore no sign that it's stable. In the other limit, if its carbon can also become graphite with no barrier, which may be too easy, the precursor alone first goes on depositing at 50 °C in rev-vdW-DF2. Only bare C atoms and chains become graphite, so any other fragments can jam the face, and delay that by over 100 K. Growth counts as self-limited at 100 °C in rev-vdW-DF2, though it's unlimited at a lower temperature. Only thresholds tell the two apart, so it may still rise in step with the dose.", "rev-vdW-DF2": {"outcomes": {"50 °C": "self-limited growth", "75 °C": "unlimited growth", "100 °C": "self-limited growth", "125 °C": "unlimited growth", "150 to 475 °C": "unlimited growth, with solid B favoured", "500 to 525 °C": "unlimited growth, with solid B13C2 favoured", "550 to 650 °C": "unlimited growth, with solid C favoured"}, "°C": [100, 150, 200, 250, 300, 350, 400], "Cu in a cycle": [27, 97, 250, 1200, 4300, 12000, 21000], "Cu from the precursor alone, with no sink for its carbon": [5.0, 32, 250, 1200, 4300, 12000, 21000], "Cu from the precursor alone, if its residues can form solids, and its carbon graphite, with no barrier": [5.0, 32, 250, 1200, 4300, 12000, 21000], "atoms a nm² in a cycle with longer doses of [Cu(iPr-amd)]2": {"50 °C": {"times as long": [1, 10, 100], "Cu": [2.1, 7.9, 9.2]}}, "C left in broken ligands by its first dose": [4.0, 13, 1.1, 0.5, 0.12, 0.018, 0.015]}, "r²SCAN+rVV10": {"outcomes": {"50 °C": "self-limited growth", "75 °C": "growth, with solid B favoured; the deposit rises steeply with a longer dose of [Cu(iPr-amd)]2, to several layers", "100 to 400 °C": "unlimited growth, with solid B favoured", "425 to 475 °C": "unlimited growth, with solid B13C2 favoured", "500 to 650 °C": "unlimited growth, with solid C favoured"}, "°C": [100, 150, 200, 250, 300, 350, 400], "Cu in a cycle": [15, 510, 5900, 30000, 110000, 210000, 200000], "Cu from the precursor alone, with no sink for its carbon": [5.7, 550, 5900, 31000, 110000, 210000, 200000], "Cu from the precursor alone, if its residues can form solids, and its carbon graphite, with no barrier": [5.7, 550, 5900, 31000, 110000, 210000, 200000], "atoms a nm² in a cycle with longer doses of [Cu(iPr-amd)]2": {"75 °C": {"times as long": [1, 10, 100], "Cu": [14, 40, 480]}}, "still_changing_in_the_last_cycle": "100 °C", "C left in broken ligands by its first dose": [11, 10, 10, 10, 4.0, 2.3, 2.2]}, "optB88-vdW": {"outcomes": {"50 °C": "self-limited growth", "75 to 150 °C": "unlimited growth", "175 to 500 °C": "unlimited growth, with solid B favoured", "525 °C": "unlimited growth, with solid B13C2 favoured", "550 to 650 °C": "unlimited growth, with solid C favoured"}, "°C": [100, 150, 200, 250, 300, 350, 400], "Cu in a cycle": [14, 160, 440, 2200, 8400, 24000, 55000], "Cu from the precursor alone, with no sink for its carbon": [11, 61, 430, 2200, 8400, 24000, 55000], "Cu from the precursor alone, if its residues can form solids, and its carbon graphite, with no barrier": [11, 61, 430, 2200, 8400, 24000, 55000], "atoms a nm² in a cycle with longer doses of [Cu(iPr-amd)]2": {"50 °C": {"times as long": [1, 10, 100], "Cu": [2.2, 4.9, 31]}}, "C left in broken ligands by its first dose": [2.7, 9.6, 1.2, 0.52, 0.43, 0.065, 0.022]}, "RPBE": {"outcomes": {"50 to 200 °C": "no growth of Cu", "225 to 300 °C": "no growth of Cu, with solid B favoured", "325 to 425 °C": "no growth of Cu, with solid B13C2 favoured", "450 to 625 °C": "no growth of Cu, with solid B favoured", "650 °C": "unlimited growth, with solid B favoured"}, "°C": [100, 150, 200, 250, 300, 350, 400], "Cu in a cycle": [0, 0, 0, 0, 0, 0, 0], "Cu from the precursor alone, with no sink for its carbon": [0, 0, 0, 0, 0, 0, 0], "Cu from the precursor alone, if its residues can form solids, and its carbon graphite, with no barrier": [0, 0, 0, 0, 0, 0, 0], "C left in broken ligands by its first dose": [0, 0, 0, 0, 0.013, 0.092, 0.44], "at_400_°C_where_the_cycles_give_no_growth": {"left_on_each_nm2": {"B*": 24, "Cu(CH3CH(CH3)NC(CH3)NC(CH3)CH3)*": 0.57}, "most_limiting_step": "The face is still slowly filling with C and N, of which the doses remove less than they bring."}}, "rev-vdW-DF2, if every adsorbate crowds every other": {"50 °C": "self-limited growth", "75 to 125 °C": "unlimited growth", "150 °C": "unlimited growth, with solid B favoured", "175 to 650 °C": "no growth of Cu, with solid B favoured"}}, "one_simulated_cycle": {"about": "Cycle 100 of rev-vdW-DF2's simulation at 100 °C, on each nm². Only the largest amounts are given.", "doses": [{"dose": "[Cu(iPr-amd)]2", "gases_given_off_less_taken_up": {"[Cu(iPr-amd)]2(g)": -13, "HiPr-amd(g)": 13, "CH3CH(CH3)NC(CH3)NC(CH3)CH3(g)": 13, "BH2N(C(CH3)(NCH(CH3)2))(CH(CH3)2)(g)": 0.11, "H2(g)": 0.014}, "left_after_its_purge": {"Cu(CH3CH(CH3)NC(CH3)NC(CH3)CH3)*": 0.92}}, {"dose": "B2H6", "gases_given_off_less_taken_up": {"BH2N(C(CH3)(NCH(CH3)2))(CH(CH3)2)(g)": 0.23, "B2H6(g)": -0.17, "H2(g)": 0.079, "CH3CH(CH3)NC(CH3)NC(CH3)CH3(g)": 0.031}, "left_after_its_purge": {"Cu(CH3CH(CH3)NC(CH3)NC(CH3)CH3)*": 0.69, "BH*": 0.11}}]}, "simulated_window_up_to_400_°C": {"rev-vdW-DF2": "50 and 100 °C", "r²SCAN+rVV10": "50 °C", "optB88-vdW": "50 °C", "RPBE": "none", "agreement": "The functionals disagree on whether there is one.", "rev-vdW-DF2, if every adsorbate crowds every other": "50 °C", "what the precursor's own deposition leaves of each window if its carbon can also become graphite with no barrier": {"rev-vdW-DF2": "50 and 100 °C", "r²SCAN+rVV10": "50 °C", "optB88-vdW": "50 °C"}, "solids_within_a_cycle": "At 100 °C rev-vdW-DF2 favours solid B after B2H6, by 0.49 eV an atom. The model keeps such atoms on top, for another dose to remove, so a real film may be less pure, or that solid."}}